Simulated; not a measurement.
{"formula": "Ca2SiSe4", "space_group": "Pnma", "property": "point defect", "of": {"defect": "Se on Si's site"}, "method": {"name": "DD-RSH-CAM supercell at one k-point, with the atoms held where r²SCAN+rVV10 left them after a search in PBEsol, and corrected for its size", "program": "VASP 6.6.1, with our DFT code for the band gap and the permittivities, and pydefect 0.10.1 for the correction"}, "notes": ["Charges from +2 to −2 were calculated, in a supercell of 56 atoms whose images lie 10.7 Å apart. There, at one mean-value k-point, away from Γ, VASP relaxed 21 defect structures with PBEsol, and then, with r²SCAN+rVV10, the best at each charge that the defect held. A relaxation stops, often at its first step in the second functional, once it is predicted to gain under 4 meV more in the first or 8 meV in the second, and that gain is counted. One that runs out of steps may have up to 50 meV left. The size correction (after Kumagai and Oba) uses a static permittivity of 7.8 to 8.6 by axis.", "Only the nearest neighbours are listed, so longer bonds may be left out.", "The remaining notes are on the crystal's structure and ground state.", "The gap in r²SCAN+rVV10 is typically 20 to 30% too narrow, by our tests."], "caution": "Some of these results are doubtful; see the notes after them.", "structure": {"cell": {"a": 14.038, "b": 8.527, "c": 6.521}, "sites": [["Ca", "4a", 0, 0, 0], ["Ca", "4c", 0.2275, 0.25, 0.4767], ["Si", "4c", 0.4074, 0.25, 0.9005], ["Se", "4c", 0.0586, 0.25, 0.7297], ["Se", "4c", 0.4085, 0.25, 0.2464], ["Se", "8d", 0.1702, 0.5399, 0.2606]], "relaxed_in": "r²SCAN+rVV10", "starting_structure": "a calculated one from the Materials Project"}, "values": {"host_band_gap_eV": 4.21, "stable_charges": [2, 0, -1, -2], "transition_levels": [{"charges": "+2/0", "above_valence_band_eV": 1.45, "below_conduction_band_eV": 2.76}, {"charges": "0/-1", "above_valence_band_eV": 2.52, "below_conduction_band_eV": 1.69}, {"charges": "-1/-2", "above_valence_band_eV": 2.63, "below_conduction_band_eV": 1.58}]}, "ground_state": {"method": "r²SCAN+rVV10", "program": "our DFT code", "energy_above_hull_meV_per_atom": 8, "magnetic_order": "none"}, "notes_on_the_results": {"notes": ["VASP then ran DD-RSH-CAM on five of the defect's structures and on the perfect cell, with the atoms held. Those are the states that were stable in r²SCAN or might become so, and the hybrid hasn't tested any other charge. The valence-band top is the perfect cell's highest level, moved by r²SCAN's step from its k-point to the true top, and the gap of 4.2 eV is DD-RSH-CAM's by our DFT code. DD-RSH-CAM's share of exact exchange falls from 100% at short range to 21% at long range, which is the inverse of the crystal's electronic permittivity, and is half way between at 0.4 Å.", "As the Fermi level rises through the gap, the defect's charge goes from +2 to 0, then −1, then −2. (+2/0) lies 1.45 eV above the valence-band top and 2.76 eV below the conduction-band bottom. It takes more than one electron at once (negative U), and there the charge +1 lies 0.14 eV higher. (0/−1) lies 2.52 eV above the valence-band top and 1.69 eV below the conduction-band bottom. (−1/−2) lies 2.63 eV above the valence-band top and 1.58 eV below the conduction-band bottom.", "Counting from the valence-band top, the study from r²SCAN+rVV10's energies, in HSE06's gap of 3.5 eV, has (+2/0) at 0.71 eV; (0/−1) at 2.03 eV; (−1/−2) at 2.19 eV. That puts (+2/0) 2.75 eV, (0/−1) 1.42 eV and (−1/−2) 1.26 eV below HSE06's conduction-band bottom.", "At a charge of +2, it has 3 Se at 2.33 to 2.40 Å, where Si had 4 Se at 2.26 to 2.29 Å (of which 1 Se is now 3.28 Å away), and one Se atom has moved 1.1 Å away from the defect's site, and two Se have formed a bond of 2.40 Å. At a charge of 0, it has 4 Se at 2.47 to 2.53 Å, where Si had 4 Se at 2.26 to 2.29 Å. At a charge of −1, with one unpaired electron and 91% of the atoms' spin on two Se, it has 3 Se at 2.51 to 2.55 Å, where Si had 4 Se at 2.26 to 2.29 Å (of which 1 Se is now 3.07 Å away), and lies 0.6 Å off the site. At a charge of −2, it has 3 Se at 2.54 to 2.57 Å, where Si had 4 Se at 2.26 to 2.29 Å (of which 1 Se is now 4.12 Å away), and lies 0.7 Å off the site, and one Se atom has moved 1.2 Å away from the defect's site.", "At a charge of +2, DD-RSH-CAM leaves a force of 0.8 eV/Å, net of any in the perfect cell, on an atom, so that state might gain up to some tenths of an eV by relaxing.", "The charge −1 is stable by only 0.05 eV, which is within this method's error, so it may not be stable at all.", "The remaining notes are on the crystal's structure and ground state.", "Learned potentials relaxed some other structures of this formula and put them higher, and DFT didn't calculate them, so one may still be lower."], "on_the_method": {"known_error": "This sort of defect wasn't checked systematically, but donors' levels deeper than 0.1 eV were 0.4 eV from measured ones on average, and anion vacancies' 0.2 eV."}}, "run_times": {"this_property": ["Our DFT code, r²SCAN DFPT permittivity and Born charges with their ground state (28 atoms, 24 k-points, further k-points of its own for the field's response): 1.9 min on 16 vCPUs (AMD EPYC).", "Our DFT code, RPA@r²SCAN dielectric matrix at one q-point with its ground state (28 atoms, 2 k-points, 3,257 empty bands, 100 eV screening cutoff): 8.8 min on 16 vCPUs (Intel Xeon).", "Our DFT code, DD-RSH-CAM single point (28 atoms, 18 k-points): 3.8 min on 32 vCPUs (Intel Xeon).", "Our DFT code, DD-RSH-CAM's screened stand-in single point with band energies (28 atoms, 18 k-points, bands at 3 k-points): 12 min on 32 vCPUs (Intel Xeon).", "Our DFT code, r²SCAN single point (28 atoms, 12 k-points): 21 s on 4 vCPUs (AMD EPYC).", "Our DFT code, r²SCAN single point (28 atoms, 48 k-points): 18 s on 16 vCPUs (AMD EPYC).", "Our DFT code, r²SCAN single point with band energies, 3 runs (28 atoms, 12 k-points): from 12 s (bands at 12 k-points) to 42 s (bands at 80 k-points) on 16 vCPUs (AMD EPYC), summing to 78 s.", "Our DFT code, HSE06 single point with band energies (28 atoms, 18 k-points, bands at 3 k-points): 4.7 min on 32 vCPUs (AMD EPYC).", "Our DFT code, r²SCAN single point with band energies (28 atoms, 30 k-points, bands at 4 k-points): 15 s on 16 vCPUs (AMD EPYC).", "Our DFT code, r²SCAN DFPT Γ-point phonons, permittivity and Born charges with their ground state (28 atoms, 24 k-points, further k-points of its own for the field's response): 3.1 min on 16 vCPUs (AMD EPYC).", "pydefect, finite-size charge corrections, 23 runs: 2 to 4 s each on 4 vCPUs (AMD EPYC), summing to 68 s.", "Its runs, timed or not, include those on the perfect crystal, and the semilocal search for the defect's structures."]}}